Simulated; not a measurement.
{"formula": "LiCoAsO4", "space_group": "P2_1/m", "property": "effective masses", "method": {"name": "r²SCAN+U without spin–orbit coupling or phonons, as the bare bands' conductivity masses, averaged over each edge's carriers at 300 K", "program": "The DFT code and BoltzTraP2 26.3.1"}, "notes": ["A carrier's mass is the harmonic mean over directions.", "The distance to the next band is the least at one k-point, among the states within 0.1 eV of the edge.", "The moments are held in their order, which a real crystal may have lost at 300 K. Another order, even of nearly the same energy, can halve or double a heavy mass.", "These masses can depend strongly on the U, and with the same U two codes differed by a quarter in one of our tests. Real carriers in such a crystal may hop as small polarons, which are left out.", "The remaining notes are on the crystal's structure and ground state.", "In our tests on oxides, the gap in r²SCAN with a U missed measured ones by 0.5 eV on average, and was about as often too wide as too narrow.", "r²SCAN+U can choose the wrong magnetic order, or give one to a crystal that really has none.", "With a U, an order of the d orbitals can distort a crystal far more than it really does."], "caution": "Some of these results are doubtful; see the notes after them.", "values": {"electron_mass_mₑ": 0.46, "electron_masses_by_direction_mₑ": {"at 12° from [101]": 0.4, "across that direction": 0.5}, "electron_density_of_states_mass_mₑ": 0.45, "effective_density_of_conduction_states_at_300_K_per_cm3": 7.6e+18, "distance_to_the_next_conduction_band_of_its_spin_eV": 0.31, "hole_mass_mₑ": 6.6, "hole_masses_by_direction_mₑ": {"along b": 4.5, "at 6° from c": 4.7, "at 6° from the normal to the bc plane": 43}, "hole_density_of_states_mass_mₑ": 6.3, "effective_density_of_valence_states_at_300_K_per_cm3": 3.9e+20, "distance_to_the_next_valence_band_of_its_spin_eV": 0.19}, "structure": {"cell": {"a": 5.085, "b": 6.247, "c": 5.094, "beta": 113.02}, "sites": [["Li", "2e", 0.3347, 0.25, 0.6658], ["Co", "2a", 0, 0, 0], ["As", "2e", 0.6512, 0.25, 0.3515], ["O", "2e", 0.2865, 0.25, 0.2456], ["O", "2e", 0.7613, 0.25, 0.7168], ["O", "4f", 0.2394, 0.528, 0.7604]], "relaxed_in": "r²SCAN+U (U = 2.3 eV on Co)", "starting_structure": "a calculated one from the Alexandria database"}, "ground_state": {"method": "r²SCAN+U", "program": "dft", "energy_above_hull_meV_per_atom": 0, "magnetic_order": "antiferromagnetic"}, "notes_on_the_results": {"notes": ["The magnetic cell is twice as large as the crystal's primitive cell. That folds the bands, so the next band can be the same one, brought from another wavevector.", "The remaining notes are on the crystal's structure and ground state.", "The crystal's structure is within 0.1 Å of space group Cmcm.", "The crystal's relaxation began in space group Cmcm with 14 atoms in the primitive cell, and didn't keep that symmetry."], "on_the_method": {"known_error": "We have no test on magnets or on bands as narrow as its holes', whose masses depend strongly on the functional and the U, and whose real carriers often hop as small polarons."}}, "run_times": {"this_property": ["r²SCAN+U single point with band energies, 7 runs (28 atoms, 144 k-points, spin-polarised): from 25 s (bands at 63 k-points) to 1.9 min (bands at 320 k-points) on 16 vCPUs, summing to 7.1 min.", "BoltzTraP2, band interpolation and Boltzmann transport (28 atoms, 12 bands, 530 irreducible k-points): 32 s on 4 vCPUs (AMD EPYC).", "Together these used 1.9 vCPU-hours."]}}